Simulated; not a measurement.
{"formula": "Tl(H2)(SeH)", "space_group": "P2_1/c", "property": "refractive index and optical absorption", "method": {"name": "r²SCAN+rVV10 by independent particles, moved to HSE06's gap, without excitons, local fields, phonons or spin–orbit coupling", "program": "dft", "known_error": "In our tests on 54 crystals with direct gaps over 1.2 eV, it missed the refractive index measured below the gap by 3% on average, while Abbe numbers were about a quarter too high, and absorption near the edge was often only half the measured."}, "notes": ["Local fields would lower the index and the absorption most for light polarised perpendicular to its layers. In our tests on four layered semiconductors, that index less the one within the layers was 0.2 to 0.6 too high, so a large birefringence may be half the real one, and a small one many times too small or of the wrong sign. If p, d or f levels of Tl form a band edge, spin–orbit coupling mixes them, which can brighten a weak or forbidden transition, though not one that parity forbids, and can shrink the spread between polarisations.", "The onsets share the error of HSE06's gap. In our tests on 56 compounds of Tl, Pb or Bi, HSE06 without spin–orbit coupling missed the measured gap by 0.5 eV on average, and was usually too wide.", "Coordinates of k are in the reciprocal axes of the conventional cell.", "The remaining notes are on the crystal's structure and ground state.", "The gap in r²SCAN+rVV10 is typically 20 to 30% too narrow, by our tests.", "With spin–orbit coupling a gap in r²SCAN+rVV10 is usually too narrow, so it needn't be nearer the real one than the gap without."], "caution": "Some of these results are doubtful; see the notes after them.", "structure": {"cell": {"a": 6.29, "b": 7.939, "c": 7.269, "beta": 91.31}, "sites": [["Tl", "4e", 0.2579, 0.1817, 0.0081], ["H", "4e", -0.1398, 0.0402, 0.3505], ["H", "4e", -0.0302, 0.4829, 0.8208], ["H", "4e", 0.2759, 0.7793, 0.1913], ["Se", "4e", 0.5894, 0.0942, 0.7155]], "relaxed_in": "r²SCAN+rVV10", "starting_structure": "a calculated one from the Alexandria database"}, "values": {"refractive_index_at_long_wavelengths": 2.31, "electronic_permittivity": 5.32, "refractive_index_at_589_nm": 2.51, "refractive_index_at_589_nm_by_polarisation": {"along b": 2.46, "at 7° from a": 2.47, "nearly perpendicular to the ab plane": 2.59}, "birefringence_at_long_wavelengths": 0.089, "birefringence_at_589_nm": 0.122, "abbe_number": 7.9, "onset_of_direct_absorption_at_1_per_μm_eV": 2.97, "onset_above_band_gap_eV": 0.14, "onset_of_direct_absorption_at_10_per_μm_eV": 3.27, "direct_absorption_at_589_nm_per_μm": 0, "efficiency_of_an_ideal_solar_cell_0.5_μm_thick_by_direct_absorption_percent": 4.4}, "ground_state": {"method": "r²SCAN+rVV10", "program": "dft", "energy_above_hull_meV_per_atom": 37, "magnetic_order": "none"}, "notes_on_the_results": {"notes": ["Every transition is moved up by 0.32 eV, which makes the least direct gap 2.96 eV, as in HSE06. The band gap in HSE06 is 2.83 eV, and without phonons nothing is absorbed between the two.", "The transition across r²SCAN+rVV10's least direct gap, at a point near k = (0.46, 0.17, 0), is weak: its Kane energy 2|p|²/m is 0.51 eV, as a mean over polarisations. The first transition at that point whose mean Kane energy is 1 eV or more lies 0.46 eV higher.", "Some polarisation reaches 1 per μm at 2.96 eV, and at 3.15 eV all of them do, a spread of 0.19 eV. The first polarisation lies at 44° from a and the last at 30° from c, 75° apart.", "Up to 10 eV, the mean ε₂, smoothed by 0.1 eV, has peaks of 10 at 4.6 eV and 3.9 at 8.8 eV.", "Sunlight (AM1.5G) offers 2.8 mA/cm² above the band gap of 2.83 eV, of which a film 500 nm thick on a mirror, with no reflection at its front, absorbs 1.9 by direct transitions. With only the radiative loss of a perfect absorber with that gap, a film's efficiency would be 4.4%.", "Spin–orbit coupling, which is left out, narrows the least direct gap by 0.27 eV, and may move the onsets by as much. The Abbe number would be lower, with the edge so near to blue light.", "The remaining notes are on the crystal's structure and ground state.", "The crystal's relaxation moved far from the starting structure."]}, "run_times": {"this_property": ["HSE06 single point with band energies (20 atoms, 36 k-points, bands at 10 k-points): 53 s on 16 vCPUs (Intel Xeon).", "r²SCAN+rVV10 single point with independent-particle optics (20 atoms, 48 k-points, 24-point k-mesh for the optics, 136 bands, k·p interpolation between the k-points): 2.0 min on 4 vCPUs (Intel Xeon).", "r²SCAN+rVV10 single point with independent-particle optics (20 atoms, 48 k-points, 1 k-point for the optics, 35 empty bands): 17 s on 16 vCPUs (Intel Xeon).", "Together these used 27 vCPU-minutes."]}}